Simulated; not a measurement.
{"formula": "HgZn2Se3", "space_group": "Cc", "property": "refractive index and optical absorption", "method": {"name": "r²SCAN+rVV10 by independent particles, moved to HSE06's gap, without excitons, local fields, phonons or spin–orbit coupling", "program": "dft", "known_error": "In our tests on 54 crystals with direct gaps over 1.2 eV, it missed the refractive index measured below the gap by 3% on average, while Abbe numbers were about a quarter too high, and absorption near the edge was often only half the measured."}, "notes": ["The onsets share the error of HSE06's gap. In our tests on 150 semiconductors to which it gave 1 to 4 eV, HSE06 missed the measured gap by 0.3 eV on average, and was up to about 1 eV too narrow in ionic ones.", "The remaining notes are on the crystal's structure and ground state.", "Without spin–orbit coupling, a narrow gap in r²SCAN+rVV10 of a compound of Sb, Te, Hg or Tl can be too wide as well as too narrow.", "With spin–orbit coupling a gap in r²SCAN+rVV10 is usually too narrow, so it needn't be nearer the real one than the gap without."], "caution": "Some of these results are doubtful; see the notes after them.", "values": {"refractive_index_at_long_wavelengths": 2.69, "electronic_permittivity": 7.23, "refractive_index_at_589_nm": 2.92, "refractive_index_at_589_nm_by_polarisation": {"at 18° from c": 2.89, "along b": 2.93, "at 37° from a": 2.95}, "birefringence_at_long_wavelengths": 0.041, "birefringence_at_589_nm": 0.055, "abbe_number": null, "onset_of_direct_absorption_at_1_per_μm_eV": 1.48, "onset_above_band_gap_eV": 0.04, "onset_of_direct_absorption_at_10_per_μm_eV": 2.76, "direct_absorption_at_589_nm_per_μm": 5.8, "efficiency_of_an_ideal_solar_cell_0.5_μm_thick_by_direct_absorption_percent": 31.0}, "structure": {"cell": {"a": 7.094, "b": 12.335, "c": 7.073, "beta": 109.09}, "sites": [["Hg", "4a", 0, 0.0873, 0], ["Zn", "4a", 0.0025, 0.417, 0.0037], ["Zn", "4a", 0.0034, 0.2545, 0.5056], ["Se", "4a", 0.1055, 0.4184, 0.3698], ["Se", "4a", 0.1379, 0.2629, 0.8726], ["Se", "4a", 0.1405, 0.0947, 0.3961]], "relaxed_in": "r²SCAN+rVV10", "starting_structure": "a calculated one from the Alexandria database"}, "ground_state": {"method": "r²SCAN+rVV10", "program": "dft", "energy_above_hull_meV_per_atom": 15, "magnetic_order": "none"}, "notes_on_the_results": {"notes": ["Every transition is moved up by 0.57 eV, which makes the least direct gap 1.44 eV, as in HSE06. That is also its band gap.", "The transition across r²SCAN+rVV10's least direct gap, at Γ, is allowed: its Kane energy 2|p|²/m is 7.00 eV, as a mean over polarisations. That is summed over the 2 transitions within about 0.03 eV of the lowest. Another strong transition lies only 0.03 eV higher, and isn't counted.", "The polarisations' onsets lie close together: their spread, from where one reaches 1 per μm to where all do, is 0.03 eV.", "Up to 8 eV, the mean ε₂, smoothed, has peaks of 7.6 at 3.7 eV and 12 at 6.4 eV.", "Light of 589 nm lies above the direct gap, so the index there is the real part of a complex one, which we haven't tested and which can change fast with the wavelength. The mean index rises by 0.0516 from 656 to 486 nm, for an Abbe number of 37.2, which doesn't count, since the crystal absorbs at or near those wavelengths.", "Sunlight (AM1.5G) offers 31.3 mA/cm² above the band gap of 1.44 eV, of which a film 500 nm thick on a mirror, with no reflection at its front, absorbs 29.5. With only the radiative loss of a perfect absorber with that gap, a film's efficiency would be 31.0%.", "Spin–orbit coupling, which is left out, narrows the least direct gap by 0.13 eV, and may move the onsets by as much."]}, "run_times": {"this_property": ["HSE06 single point (12 atoms, 4×4×4 k-mesh): 26 s on 16 vCPUs (AMD EPYC).", "r²SCAN+rVV10 single point with independent-particle optics, 2 runs (12 atoms, 5×5×5 k-mesh): 23 s (1 k-point for the optics, 19 empty bands) and 8.0 min (54 empty bands) on 16 vCPUs (AMD EPYC).", "Together these used 2.3 vCPU-hours."]}}